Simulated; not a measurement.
{"formula": "TbCo3B2", "space_group": "P6/mmm", "property": "altermagnetism and spin splitting", "method": {"name": "r²SCAN", "program": "our DFT code", "known_error": "Its classing of a given order agreed with a second analysis for all 137 antiferromagnets in our tests, so it is as sure as the calculated order and structure."}, "notes": ["The class leaves out the moments of the 4f electrons that are held in the core, and so holds only while those have no order of their own.", "The remaining notes are on the crystal's structure and ground state.", "Tb is calculated as trivalent, with its 4f electrons held in the core, so their moment and levels are left out. Its PAW file is pslibrary's, regenerated with an added f projector that was set by agreement with VASP.", "r²SCAN puts the magnetic metals Cr, Fe and Co too low in energy beside many of their compounds, so one that has been made can seem unstable, most of all where that element is among its competing phases.", "r²SCAN can give a metal moments that are too large, or that the real one lacks, and can choose the wrong order."], "structure": {"cell": {"a": 5.037, "c": 2.938}, "sites": [["Tb", "1a", 0, 0, 0], ["Co", "3g", 0.5, 0, 0.5], ["B", "2c", "1/3", "2/3", 0]], "relaxed_in": "r²SCAN", "starting_structure": "a measured one from the Crystallography Open Database"}, "values": {"is_altermagnet_without_4f_moments": false, "largest_spin_moment_within_a_sphere_without_4f_moments_μB": 0.62}, "ground_state": {"method": "r²SCAN", "program": "our DFT code", "energy_above_hull_meV_per_atom": 27, "magnetic_order_without_4f_moments": "antiferromagnetic"}, "notes_on_the_results": {"notes": ["In the calculated order, spins are opposed in 2/3 of the Co–Co pairs at 2.52 Å and in none at 2.94 Å. The real crystal's pattern can be another.", "It isn't an altermagnet, since a translation takes one spin's atoms to the other's, which makes the two spins' bands the same at every k-point. None of the orders that were searched is one."]}}